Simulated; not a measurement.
{"formula": "KBr·H2O", "space_group": "Pmma", "property": "orbital make-up of the electronic states", "method": {"name": "r²SCAN+rVV10, with Löwdin's projections of the states", "program": "our DFT code", "known_error": "In our tests on 61 crystals, our DFT code and VASP agreed within 0.05 eV on a centre and 1 point on a share nine times in ten, but another choice of orbitals often changes a share by 10 to 60% of itself, and typically moves a centre by 0.1 eV, or by 0.3 for an early metal's d and 0.7 for a metal's p."}, "notes": ["Our DFT code projects the states on free atoms' orbitals, made orthogonal by Löwdin's method, and our own script averages over energy, so counts and shares are approximate.", "A shell's centre is the mean energy of the middle 80% of its filled states, over all its element's atoms, and its marks are the means around their 10% and 90% points. Its count includes its share of the bonds, so a formally empty shell has one too.", "What a shell has below the lowest energy that is counted, as in the 2s bands of N, O and F, is left out, so its count can be short.", "Energies are from the valence-band top, and states are counted down to −12 eV, or −17 for K 3p. A shell may have gaps between its marks, so its centre is a mean and needn't be a level. Weight in a distant band can pull a mark far out, and the centre too.", "The shares of the highest filled and the lowest empty state are means over any states that are degenerate with them. Those within 0.3 eV can differ, since a flatter band nearby can outweigh that state.", "These states are calculated without spin–orbit coupling, which would split Br 4p.", "The remaining notes are on the crystal's structure and ground state.", "The gap in r²SCAN+rVV10 is typically 20 to 30% too narrow, by our tests."], "caution": "Some of these results are doubtful; see the notes after them.", "structure": {"cell": {"a": 8.012, "b": 4.582, "c": 5.496}, "sites": [["K", "2a", 0, 0, 0], ["O", "2e", 0.25, 0, 0.3363], ["H", "4k", 0.25, 0.1668, 0.4465], ["Br", "2f", 0.25, 0.5, 0.7737]], "relaxed_in": "r²SCAN+rVV10", "starting_structure": "a calculated one, made by putting other elements into a structure from the Materials Project or the Crystallography Open Database and relaxing it with the learned potential PET-OMat"}, "values": {"filled_shells": {"K 3p": {"electrons_per_atom": 6.0, "centre_eV": -11.2, "lower_mark_eV": -11.3, "upper_mark_eV": -11.1}, "O 2p": {"electrons_per_atom": 5.1, "centre_eV": -3.55, "lower_mark_eV": -6.9, "upper_mark_eV": -1.2}, "H 1s": {"electrons_per_atom": 0.4, "centre_eV": -6.37, "lower_mark_eV": -6.9, "upper_mark_eV": -3.1}, "Br 4p": {"electrons_per_atom": 5.7, "centre_eV": -0.36, "lower_mark_eV": -0.7, "upper_mark_eV": -0.1}}, "shares_within_0.3_eV_of_the_valence_band_top_percent": {"Br 4p": 96, "O 2p": 3, "the rest": 1}, "shares_within_0.3_eV_of_the_conduction_band_bottom_percent": {"H 1s": 9, "Br 4p": 2, "O 2p": 1, "the rest": 89}, "shares_of_the_highest_filled_state_percent": {"Br 4p": 98, "O 2p": 1, "the rest": 1}, "shares_of_the_lowest_empty_state_percent": {"H 1s": 8, "the rest": 91}}, "ground_state": {"method": "r²SCAN+rVV10", "program": "our DFT code", "energy_above_hull_meV_per_atom": 30, "magnetic_order": "none"}, "notes_on_the_results": {"notes": ["The highest energy at which K 3p holds most of the states is −11.05 eV, and the next band begins 4.05 eV above that.", "The rest of the states lies in shells that aren't named, such as most elements' outer s, or in no orbital, as between the atoms. At the conduction-band bottom it is so large that the named shells are a poor description. Most metals' empty p shells aren't projected on, so their neighbours' counts and shares take in part of that weight."]}, "run_times": {"this_property": ["Our DFT code, r²SCAN+rVV10 single point with density of states (10 atoms, 90 k-points, 840-point k-mesh for the density of states): 13 s on 16 vCPUs (Intel Xeon)."]}}